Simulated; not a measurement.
{"property": "how strain changes a hop's barrier", "host": "rock-salt ZrN", "formula": "ZrN", "defect": "Nb on a site of Zr paired with a vacancy of Zr", "symbol": "Nb_Zr–v_Zr", "method": "Plane-wave PAW DFT, in a supercell of 128 sites with 4×4×4 k-points, Methfessel–Paxton smearing of 0.2 eV and the defect's own symmetry, at 0 K and without vibrations, dispersion or spin–orbit coupling. The starts are the lowest form and the highest saddle of the lowest path for long-range travel that a search with elastic bands had found in r²SCAN, without strain and with an older build. That path keeps the vacancy within 4.6 Å of the guest. PBEsol relaxed the atoms to 0.005 eV/Å without strain, and to 0.01 at each strain of the series. The saddle, to twice those forces, came from a minimum-mode search on 2×2×2 k-points that tested its curvature and order once but not its ends, and was mostly followed by relaxations across that mode and our own Newton steps along it. r²SCAN and RPBE each moved the atoms again, without strain. Each method has its own lattice and elastic constants, and its cutoff's middle is 510 eV in PBEsol, 570 eV in r²SCAN and 510 eV in RPBE. Each relaxed cell was searched for lower electronic states of that symmetry. A strained one starts from the unstrained structure and magnetic order, so another form may come lower under strain. Dipoles come from the stress less the perfect supercell's, averaged over the defect's own symmetry.", "known_error": "This kind missed its check against measurements. The main methods missed five measured migration volumes, all small and four of them in metals, by 93% of their mean size on average, and one in its sign. PBEsol came within 15% on average of ten activation volumes of diffusion in Cu, Ag, Au and Al, but those are mostly the vacancy's formation. Five interstitials' anisotropies at rest in bcc metals came within 4% on average, though four were measured only as one range. No compound or saddle's anisotropy was checked. The k-mesh suits the barrier and the migration volume, in which its error mostly cancels, but is coarse for each state's own relaxation volume and dipole. ", "definitions": "Strain and stress are positive in tension. The conventional cell's a lies along x and its b in the plane of x and y, and tensors are listed as xx, yy, zz, yz, xz and xy. The elastic dipole is minus the formation energy's slope in the strain, with the atoms' chemical potentials fixed. The relaxation volume is that energy's slope in the pressure, where 1 Å³ is 6.24 meV/GPa. It's the crystal's change of volume at a fixed number of sites. An atom's listed neighbours are only its nearest, and may leave out bonds that are over about a tenth longer. So these volumes and the series leave out the new site that a vacancy's atom may take elsewhere, which its formation volume and enthalpy would include. The barrier is the saddle's energy over the lowest form's, which needn't lie beside it, and leaves out the defect's formation. The migration dipole is the saddle's less the mean over the lowest form's orientations, and a positive migration volume means that pressure raises the barrier. Under biaxial strain the crystal is a film on the named plane with a free face, and under uniaxial stress a bar along the named direction with free sides, both by linear elasticity. Slopes are for the printed orientation under each equivalent plane or direction. The series takes at each sign the one that lowers the energy most, as if the defect could turn, and does so for the form and the saddle separately, so it gives the easiest copy of this hop, which needn't be enough for long-range travel. The barrier's slopes hold only while a strain splits the lowest form's orientations by less than kT.", "notes": ["Another form lay within 0.15 eV of the lowest, and could fall below it under strain.", "The series changes the barrier by more than the margin at which the search met another saddle on this path and another path's top. No such rival was strained, so at the larger strains this needn't be the barrier to travel."], "host_crystal": {"space_group": "Fm-3m", "a_b_c_Å": {"PBEsol": [4.552, 4.552, 4.552], "r²SCAN": [4.586, 4.586, 4.586], "RPBE": [4.619, 4.619, 4.619]}, "volume_per_atom_Å3": {"PBEsol": 11.79, "r²SCAN": 12.06, "RPBE": 12.32}, "bulk_modulus_GPa": {"PBEsol": 269, "r²SCAN": 262, "RPBE": 237}, "elastic_constants_in_PBEsol_GPa": {"C11": 582, "C12": 112, "C44": 124}}, "lowest_form": {"structure_in_PBEsol": {"point_group_within_0.04_Å": "4mm", "in_words": "One Nb has 6 N at 2.23 to 2.26 Å, and lies on a site of Zr, which in the perfect crystal has 6 neighbours at a mean 2.28 Å. A site of Zr, which in the perfect crystal has 6 neighbours at a mean 2.28 Å, is empty, with 6 N at 2.35 to 2.38 Å from its middle.", "nearest_atoms_Å": ["Nb 0.00 0.00 -2.32", "N 0.00 0.00 -4.55", "N 0.00 0.00 -0.06", "N 2.26 0.00 -2.21", "N 0.00 -2.26 -2.21", "N 0.00 2.26 -2.21", "N -2.26 0.00 -2.21", "N -2.35 0.00 2.31", "N 0.00 2.35 2.31", "N 0.00 -2.35 2.31", "N 0.00 0.00 4.67", "N 2.35 0.00 2.31"]}, "Bader_charges_and_volumes_in_PBEsol": "Nb +1.61 e and 12.2 Å³; the perfect host's N -1.87 e and 12.0 Å³; the perfect host's Zr +1.87 e and 11.6 Å³", "elastic_dipole_eV": {"PBEsol": [-9.5, -9.5, -9.8, 0.0, 0.0, 0.0], "r²SCAN": [-9.2, -9.2, -9.8, 0.0, 0.0, 0.0], "RPBE": [-8.6, -8.6, -9.2, 0.0, 0.0, 0.0]}, "relaxation_volume_Å3": {"PBEsol": -5.7, "r²SCAN": -5.7, "RPBE": -5.9}}, "saddle": {"structure_in_PBEsol": {"point_group_within_0.04_Å": "mm2", "in_words": "One Nb lies between the sites, with 2 N at 1.96 Å and 2 N at 2.25 Å. A site of Zr, which in the perfect crystal has 6 neighbours at a mean 2.28 Å, is empty, with 1 N at 2.11 Å and 5 N at 2.28 to 2.50 Å from its middle. A second has the same distances. The host's other largest moves are N by 0.30 Å and N by 0.30 Å.", "nearest_atoms_Å": ["Nb 0.00 0.00 0.28", "N 1.35 -1.35 -0.15", "N -1.35 1.35 -0.15", "N 1.05 1.05 1.97", "N -1.05 -1.05 1.97", "N 1.14 1.14 -2.42", "N -1.14 -1.14 -2.42", "N 3.50 1.13 -0.14", "N -1.13 -3.50 -0.14", "N 1.13 3.50 -0.14", "N -3.50 -1.13 -0.14"]}, "Bader_charges_and_volumes_in_PBEsol": "Nb +1.68 e and 13.6 Å³", "elastic_dipole_eV": {"PBEsol": [8.8, 8.8, -7.4, 0.0, 0.0, -9.1], "r²SCAN": [8.7, 8.7, -6.6, 0.0, 0.0, -8.5], "RPBE": [8.3, 8.3, -4.5, 0.0, 0.0, -8.1]}, "relaxation_volume_Å3": {"PBEsol": 2.0, "r²SCAN": 2.2, "RPBE": 2.7}}, "hop": {"largest_moves_between_its_ends": "Nb by (2.2, 2.2, 0.0) Å", "barrier_eV": {"PBEsol": 4.47, "r²SCAN": 4.24, "RPBE": 4.0}, "migration_dipole_eV": {"PBEsol": [18.4, 18.4, 2.2, 0.0, 0.0, -9.1], "r²SCAN": [18.1, 18.1, 2.8, 0.0, 0.0, -8.5], "RPBE": [17.1, 17.1, 4.3, 0.0, 0.0, -8.1]}, "migration_volume_Å3": {"PBEsol": 7.7, "r²SCAN": 7.9, "RPBE": 8.7}, "slopes_of_the_barrier": {"meV_per_%_of_biaxial_strain": {"(0 0 1)": {"PBEsol": -359, "r²SCAN": -350, "RPBE": -323}, "(0 1 0), (1 0 0)": {"PBEsol": -135, "r²SCAN": -132, "RPBE": -140}}, "meV_per_%_of_strain_under_uniaxial_stress": {"[1 0 0], [0 1 0]": {"PBEsol": -150, "r²SCAN": -144, "RPBE": -133}, "[0 0 1]": {"PBEsol": 38, "r²SCAN": 35, "RPBE": 18}}}, "classical_rates_with_an_assumed_prefactor_of_1e13_per_s": {"at_400_°C": {"log10_of_hops_per_s": {"PBEsol": -20.5, "r²SCAN": -18.7, "RPBE": -16.9}, "factor_at_1_GPa_of_pressure": {"PBEsol": 0.44, "r²SCAN": 0.43, "RPBE": 0.39}, "range_of_the_methods_in_decades": 3.6}}}, "agreement_of_the_methods": "Each of the defect's volumes and slopes has 3 methods. Of the 7 that aren't close to zero, they agree on every sign, and their range is a median 11% of the largest size.", "series_in_PBEsol": {"hydrostatic_pressure": {"volume_change_%": [-1.5, 0.0, 1.5], "pressure_GPa": [4.17, 0.0, -3.89], "lowest_form": {"mean_distance_from_Nb_to_its_6_nearest_N_Å": [2.245, 2.256, 2.267], "mean_distance_from_an_empty_site_of_Zr_to_its_neighbours_Å": [2.339, 2.358, 2.377]}, "saddle": {"mean_distance_from_Nb_to_its_2_nearest_N_Å": [1.951, 1.958, 1.966], "mean_distance_from_an_empty_site_of_Zr_to_its_neighbours_Å": [2.334, 2.351, 2.368]}, "barrier_eV": [4.665, 4.472, 4.276]}, "biaxial_strain_on_(0 0 1)_unless_another_is_named": {"strain_%": [-2.0, -1.0, 0.0, 1.0, 2.0], "stress_GPa": [-14.84, -6.95, 0.0, 6.1, 11.43], "volume_change_per_unit_strain": 1.61, "lowest_form": {"plane": ["(0 1 0)", "(0 1 0)", null, "(0 0 1)", "(0 0 1)"], "mean_distance_from_Nb_to_its_6_nearest_N_Å": [2.236, 2.246, 2.256, 2.271, 2.287], "mean_distance_from_an_empty_site_of_Zr_to_its_neighbours_Å": [2.317, 2.338, 2.358, 2.378, 2.398]}, "saddle": {"plane": ["(0 1 0)", "(0 1 0)", null, "(0 0 1)", "(0 0 1)"], "mean_distance_from_Nb_to_its_2_nearest_N_Å": [1.958, 1.957, 1.958, 1.977, 1.996], "mean_distance_from_an_empty_site_of_Zr_to_its_neighbours_Å": [2.314, 2.333, 2.351, 2.369, 2.387]}, "barrier_eV": [4.611, 4.578, 4.472, 4.117, 3.771]}, "uniaxial_stress_along_[1 0 0]_unless_another_is_named": {"strain_%": [-1.0, 0.0, 1.0], "stress_GPa": [-5.77, 0.0, 5.15], "volume_change_per_unit_strain": 0.68, "lowest_form": {"direction": ["[0 0 1]", null, "[1 0 0]"], "mean_distance_from_Nb_to_its_6_nearest_N_Å": [2.254, 2.256, 2.262], "mean_distance_from_an_empty_site_of_Zr_to_its_neighbours_Å": [2.349, 2.358, 2.366]}, "saddle": {"direction": ["[0 0 1]", null, "[1 0 0]"], "mean_distance_from_Nb_to_its_2_nearest_N_Å": [1.965, 1.958, 1.966], "mean_distance_from_an_empty_site_of_Zr_to_its_neighbours_Å": [2.343, 2.351, 2.359]}, "barrier_eV": [4.415, 4.472, 4.315]}}, "run_times": ["PBEsol relaxation and search for lower states of the perfect supercell, in the DFT code (128 atoms): 78 s on 32 vCPUs (AMD EPYC).", "PBEsol relaxation and search for lower states, in the DFT code (127 atoms): 345 s on 32 vCPUs (AMD EPYC).", "PBEsol relaxations and searches for lower states under strain of the perfect supercell, in the DFT code, 5 runs (128 atoms): 150 to 630 s each on 32 vCPUs (AMD EPYC, Intel Xeon).", "PBEsol relaxations and searches for lower states under strain, in the DFT code, 3 runs (127 atoms): 765 to 1,817 s each on 32 vCPUs (AMD EPYC, Intel Xeon).", "PBEsol saddle search, in the DFT code (127 atoms): 294 s on 32 vCPUs (AMD EPYC).", "PBEsol saddle search and search for lower states, in the DFT code (127 atoms): 550 s on 32 vCPUs (AMD EPYC).", "PBEsol saddle searches and searches for lower states under strain, in the DFT code, 3 runs (127 atoms): 974 to 2,998 s each on 32 vCPUs (AMD EPYC).", "r²SCAN relaxation and search for lower states of the perfect supercell, in the DFT code (128 atoms): 92 s on 32 vCPUs (AMD EPYC).", "r²SCAN relaxation and search for lower states, in the DFT code (127 atoms): 1,339 s on 32 vCPUs (Intel Xeon).", "r²SCAN saddle search and search for lower states, in the DFT code (127 atoms): 1,670 s on 32 vCPUs (Intel Xeon).", "RPBE relaxation and search for lower states of the perfect supercell, in the DFT code (128 atoms): 78 s on 32 vCPUs (Intel Xeon).", "RPBE relaxation and search for lower states, in the DFT code (127 atoms): 767 s on 32 vCPUs (Intel Xeon).", "RPBE saddle search and search for lower states, in the DFT code (127 atoms): 1,623 s on 32 vCPUs (Intel Xeon)."]}